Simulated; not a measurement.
{"material": "amorphous SiO₂/largely crystalline HfO₂ with an oxide layer of 50% P and 50% V, at 10.9×10¹⁴ cations/cm²", "family": "thinner and thicker dipole layers between amorphous silica and largely crystalline hafnia", "design": {"dopant": "P", "codopant": "V", "share": 50, "cations": 12}, "added_cations_1e14_per_cm2": {"P": 5.44, "V": 5.44}, "method": "Learned potentials made this structure. NEP89 quenched the two films, and PET-MAD relaxed them, and then, with every mass set to 25 u, melted the middle of the stack at 5000 K, held it at 3200 K for 4.5 ps, cooled it to 1400 K in 9 ps and then to 100 K, and relaxed it. r²SCAN at 500 eV (PAW, Γ point, dipole correction) then relaxed it for up to 12 steps, towards 0.12 eV/Å. Atoms tagged 0 stayed where the potentials put them, and those tagged 2 moved as one body. The undoped stacks' and crystalline oxides' values were calculated beforehand in the DFT code, with the same PAW files. A threshold shift is the vacuum step of a blank, which is the same stack with a layer of HfO₂, less this stack's. In trials with P alone, at eight cations a cell, no chain of bonds joined the silica to the hafnia in 3 of 16 cells. The shift of such a cell is that of two separate faces with the oxide between them, and not of a bonded gate stack. The blank's layer has as many cations as this one. What HSE06 adds to the blank is taken from a blank with eight. No cell was tested for whether bonds still join the silica to the hafnia.", "check_against_measurements": "At this dose the method failed its check. With La, Al and Y, mean shifts from the blank were 0.37 V off, where predicting no shift gives 0.29, though the three came out in the measured order. From the stack with no layer, which wasn't the check's zero, they were 0.20 V off. The measured values were interpolated or scaled from other doses, and the other elements and quantities are unchecked at this one. No measured shift was compared for P. No measured shift was compared for V.", "limits": "There is no silicon channel, gate metal or fixed charge, and the layer was put at the interface by hand. The potentials have no explicit long-range electrostatics. PET-MAD's energies favour large dipoles more than r²SCAN's do, so it probably exaggerates differences between layers. The slab's free faces can set its gap. The melt's height is fixed by an assumed volume for each oxide, which the added thickness mostly repeats.", "note": "This is one small glass. Its step scatters from glass to glass by 0.6 to 1.2 V, depending on the layer, so only the mean of many is a prediction. A state's shares are as the DFT code divides it among the atoms, and another division would give other shares.", "zero_of_the_shifts": "The blank only adds HfO₂ to HfO₂, which should shift nothing, yet its vacuum step lies 0.41 ± 0.05 V from that of the stack with no layer, for an unknown cause. So the zero of these shifts is unsure by about that much, and those from the blank were mostly more negative than the measured ones.", "r2SCAN": {"vacuum_step_hafnia_less_silica_eV": -2.817, "slab_gap_eV": 0.885, "highest_filled_state_shares": {"O": 0.95, "Si": 0.04, "Hf": 0.0, "V": 0.01, "P": 0.0}, "lowest_empty_state_shares": {"O": 0.24, "Si": 0.0, "Hf": 0.0, "V": 0.74, "P": 0.02}, "threshold_shift_V": 1.46, "largest_force_left_eV_per_angstrom": 0.111, "dopants": {"P": {"effective_coordination_number": 3.95, "oxygen_bond_angstrom": 1.538, "share_of_its_oxygens_on_Si": 0.09, "share_of_its_oxygens_on_Hf": 0.52}, "V": {"effective_coordination_number": 3.82, "oxygen_bond_angstrom": 1.729, "share_of_its_oxygens_on_Si": 0.12, "share_of_its_oxygens_on_Hf": 0.25}}, "Si_O_Si_bridges": 46, "oxygens_on_one_Si": 5, "O_O_bonds": 0}, "structure_from_the_learned_potentials": {"cell_angstrom": [10.5, 10.5, 32.0], "elements": "O Si O Si O O O Si Si Si Si O O O O O O O Si O O O O O O O O Si Si O O O Si Si Si Si O O O O O Si O Si Si O O Si O O O Si Si Si O O Si O O O O O O O O O O Si Si O O Si O O O O Hf O Hf O Hf O O O O O O O Hf O O O O Hf O Hf Hf Hf Hf Hf O O O O O O O O Hf Hf O O O O O O O O Hf Hf O O Hf O Hf O O Hf O Hf O Hf O O Hf O Hf O Hf Hf O Hf O O O V O O O P O O P O P O P V O O O O O P P O O O O O O V V V O O O O O V O O O O O O", "tags": "111000110111011110001100110111010010110011110001111000000001000001000001122112111111121221121221221122221211112111222112122222222112112122121122111111111111111111111111111111111111111111", "positions_angstrom": [[8.672, 4.832, 12.563], [3.508, 2.125, 12.035], [6.698, 2.464, 10.22], [8.991, 2.382, 6.415], [5.299, 9.043, 7.314], [9.316, 6.219, 5.329], [2.49, 1.034, 12.71], [8.93, 0.644, 11.553], [4.609, 7.704, 7.897], [2.099, 4.674, 11.463], [6.538, 2.4, 11.889], [1.775, 0.022, 10.386], [9.418, 9.768, 7.677], [10.423, 1.123, 12.0], [6.91, 5.642, 9.69], [2.65, 6.182, 11.733], [4.352, 5.132, 9.597], [3.86, 3.095, 8.203], [1.38, 1.75, 6.774], [6.755, 5.609, 5.322], [3.018, 3.648, 12.326], [4.904, 7.616, 9.48], [10.026, 8.776, 5.328], [5.055, 3.831, 6.063], [6.64, 3.73, 12.783], [8.764, 0.949, 9.956], [8.08, 2.36, 7.769], [5.456, 6.19, 10.101], [9.748, 5.506, 11.631], [9.891, 7.069, 12.039], [10.437, 7.407, 7.527], [7.73, 1.376, 12.349], [5.292, 5.45, 5.995], [2.692, 6.386, 6.346], [2.692, 0.946, 9.456], [8.342, 5.941, 8.955], [5.414, 6.359, 11.707], [9.467, 5.451, 10.002], [0.071, 2.704, 6.688], [8.96, 0.892, 5.711], [1.994, 4.331, 9.866], [1.308, 0.242, 11.927], [0.581, 4.669, 11.952], [10.131, 8.561, 11.543], [9.948, 10.167, 6.179], [8.339, 5.241, 7.514], [8.464, 3.611, 5.496], [7.524, 1.555, 9.104], [8.846, 9.535, 11.806], [0.881, 9.229, 12.353], [5.068, 1.813, 12.302], [4.161, 2.634, 6.681], [5.199, 0.071, 7.829], [8.218, 5.172, 5.895], [0.951, 0.298, 6.176], [2.693, 2.35, 6.009], [10.4, 7.28, 5.896], [2.547, 5.174, 7.439], [3.906, 0.121, 8.808], [10.37, 8.57, 9.921], [8.208, 7.57, 8.796], [5.4, 6.366, 7.362], [3.919, 6.022, 5.312], [6.625, 0.3, 8.537], [1.715, 1.569, 8.338], [3.331, 2.035, 10.434], [4.995, 1.237, 6.703], [9.597, 8.398, 8.527], [3.162, 4.442, 8.767], [3.12, 7.67, 7.24], [1.366, 6.71, 5.495], [7.545, 4.745, 13.772], [7.245, 1.141, 21.14], [1.788, 9.719, 26.684], [1.789, 6.222, 26.688], [2.553, 4.376, 20.55], [3.806, 4.461, 22.498], [1.786, 2.719, 26.684], [6.557, 9.762, 21.32], [7.955, 3.098, 22.563], [3.783, 1.016, 22.676], [4.685, 0.764, 20.832], [5.278, 2.629, 22.892], [2.748, 6.212, 22.355], [8.136, 9.733, 22.712], [4.193, 4.472, 24.674], [8.058, 6.29, 22.577], [9.442, 4.477, 24.673], [2.938, 7.97, 26.26], [10.03, 7.158, 20.606], [5.121, 8.201, 21.004], [9.446, 7.969, 24.675], [7.778, 4.569, 20.366], [2.935, 0.97, 26.257], [6.714, 0.972, 24.871], [3.995, 4.775, 18.978], [0.352, 9.72, 25.155], [5.603, 6.221, 25.159], [4.065, 7.733, 22.622], [9.155, 7.859, 22.559], [9.439, 0.976, 24.672], [1.468, 4.472, 24.87], [9.479, 9.724, 26.623], [9.477, 2.724, 26.624], [5.178, 6.166, 23.096], [9.481, 6.221, 26.63], [10.488, 2.693, 23.044], [0.102, 6.368, 23.039], [1.104, 2.577, 20.982], [9.296, 4.685, 22.6], [6.718, 4.473, 24.868], [4.125, 6.253, 14.326], [3.196, 6.637, 19.438], [5.349, 9.822, 23.001], [4.189, 0.971, 24.674], [7.04, 6.221, 26.687], [4.23, 9.722, 26.632], [2.703, 2.711, 22.534], [4.607, 8.057, 19.008], [8.184, 0.972, 26.256], [0.284, 9.542, 22.873], [4.23, 6.219, 26.628], [8.189, 7.97, 26.258], [1.473, 7.971, 24.868], [2.935, 4.469, 26.258], [7.036, 2.723, 26.685], [6.72, 7.97, 24.87], [5.599, 2.722, 25.158], [7.039, 9.72, 26.685], [8.962, 1.238, 22.508], [8.192, 6.88, 18.703], [5.601, 9.72, 25.159], [2.753, 1.781, 19.616], [6.174, 9.597, 19.21], [0.35, 2.722, 25.155], [0.195, 4.493, 21.23], [8.187, 4.472, 26.258], [1.464, 0.971, 24.868], [1.423, 6.104, 20.72], [0.352, 6.222, 25.158], [4.978, 4.329, 20.928], [6.509, 3.015, 21.179], [4.195, 7.977, 24.677], [4.226, 2.721, 26.627], [9.848, 8.524, 18.444], [6.432, 0.305, 17.87], [4.703, 8.515, 17.051], [8.17, 4.583, 17.474], [3.664, 9.946, 14.986], [3.83, 0.745, 19.457], [0.048, 4.126, 16.823], [0.67, 5.572, 18.816], [1.643, 9.57, 22.126], [6.118, 8.517, 14.423], [9.092, 7.794, 19.546], [6.39, 4.625, 15.004], [7.27, 7.585, 14.813], [4.999, 9.431, 15.611], [3.839, 8.41, 12.621], [6.003, 3.665, 18.852], [8.234, 8.589, 20.568], [1.842, 8.375, 21.221], [0.443, 3.042, 19.04], [0.922, 4.198, 18.186], [9.25, 4.943, 16.411], [10.044, 1.312, 20.944], [7.781, 9.402, 17.299], [2.83, 9.526, 23.14], [2.391, 4.071, 17.823], [3.894, 3.544, 15.05], [9.636, 6.409, 16.484], [3.996, 6.845, 12.668], [7.056, 4.991, 18.87], [4.697, 4.866, 15.37], [1.922, 0.482, 21.587], [5.772, 6.194, 19.058], [7.514, 1.391, 18.198], [8.834, 4.473, 15.024], [7.402, 6.497, 13.778], [8.567, 8.021, 16.94], [3.417, 9.786, 19.249], [5.959, 0.317, 16.145], [4.83, 1.192, 18.381], [7.074, 7.068, 16.289], [4.532, 5.234, 17.059], [8.6, 8.37, 15.079]]}, "structure_after_r2SCAN": {"cell_angstrom": [10.5, 10.5, 32.0], "elements": "O Si O Si O O O Si Si Si Si O O O O O O O Si O O O O O O O O Si Si O O O Si Si Si Si O O O O O Si O Si Si O O Si O O O Si Si Si O O Si O O O O O O O O O O Si Si O O Si O O O O Hf O Hf O Hf O O O O O O O Hf O O O O Hf O Hf Hf Hf Hf Hf O O O O O O O O Hf Hf O O O O O O O O Hf Hf O O Hf O Hf O O Hf O Hf O Hf O O Hf O Hf O Hf Hf O Hf O O O V O O O P O O P O P O P V O O O O O P P O O O O O O V V V O O O O O V O O O O O O", "tags": "111000110111011110001100110111010010110011110001111000000001000001000001122112111111121221121221221122221211112111222112122222222112112122121122111111111111111111111111111111111111111111", "positions_angstrom": [[8.577, 4.816, 12.418], [3.474, 2.096, 12.022], [6.666, 2.427, 10.199], [8.991, 2.382, 6.415], [5.299, 9.043, 7.314], [9.316, 6.219, 5.329], [2.445, 1.02, 12.698], [8.898, 0.599, 11.537], [4.609, 7.704, 7.897], [2.043, 4.618, 11.433], [6.492, 2.327, 11.848], [1.762, -0.009, 10.376], [9.418, 9.768, 7.677], [10.389, 1.079, 11.986], [6.919, 5.648, 9.723], [2.543, 6.155, 11.67], [4.348, 5.119, 9.608], [3.86, 3.095, 8.203], [1.38, 1.75, 6.774], [6.755, 5.609, 5.322], [2.996, 3.631, 12.302], [4.898, 7.607, 9.481], [10.026, 8.776, 5.328], [5.055, 3.831, 6.063], [6.555, 3.684, 12.7], [8.748, 0.93, 9.951], [8.08, 2.36, 7.769], [5.451, 6.183, 10.093], [9.737, 5.474, 11.583], [9.91, 7.024, 12.04], [10.437, 7.407, 7.527], [7.688, 1.321, 12.335], [5.292, 5.45, 5.995], [2.692, 6.386, 6.346], [2.677, 0.924, 9.445], [8.342, 5.941, 8.955], [5.324, 6.35, 11.703], [9.502, 5.448, 9.958], [0.071, 2.704, 6.688], [8.96, 0.892, 5.711], [1.974, 4.291, 9.843], [1.279, 0.211, 11.908], [0.53, 4.584, 11.95], [10.119, 8.524, 11.535], [9.948, 10.167, 6.179], [8.339, 5.241, 7.514], [8.464, 3.611, 5.496], [7.523, 1.546, 9.086], [8.82, 9.485, 11.794], [0.857, 9.202, 12.354], [5.028, 1.742, 12.289], [4.161, 2.634, 6.681], [5.199, 0.071, 7.829], [8.218, 5.172, 5.895], [0.951, 0.298, 6.176], [2.693, 2.35, 6.009], [10.4, 7.28, 5.896], [2.547, 5.174, 7.439], [3.906, 0.121, 8.808], [10.373, 8.55, 9.923], [8.208, 7.57, 8.796], [5.4, 6.366, 7.362], [3.919, 6.022, 5.312], [6.625, 0.3, 8.537], [1.715, 1.569, 8.338], [3.302, 2.015, 10.428], [4.995, 1.237, 6.703], [9.597, 8.398, 8.527], [3.162, 4.442, 8.767], [3.12, 7.67, 7.24], [1.366, 6.71, 5.495], [7.437, 4.754, 13.606], [7.014, 1.249, 20.891], [1.531, 9.819, 26.421], [1.532, 6.322, 26.425], [2.326, 4.458, 20.354], [3.548, 4.546, 22.248], [1.529, 2.819, 26.422], [6.321, 9.87, 21.051], [7.716, 3.196, 22.339], [3.557, 1.1, 22.41], [4.468, 0.828, 20.572], [5.035, 2.714, 22.636], [2.509, 6.313, 22.117], [7.882, 9.827, 22.457], [3.936, 4.572, 24.412], [7.808, 6.415, 22.327], [9.186, 4.577, 24.41], [2.682, 8.07, 25.997], [9.794, 7.231, 20.344], [4.901, 8.3, 20.756], [9.189, 8.069, 24.412], [7.602, 4.69, 20.187], [2.678, 1.07, 25.994], [6.457, 1.072, 24.608], [3.804, 4.841, 18.774], [0.096, 9.82, 24.892], [5.347, 6.321, 24.896], [3.831, 7.821, 22.361], [8.912, 7.968, 22.299], [9.183, 1.076, 24.409], [1.211, 4.572, 24.607], [9.222, 9.824, 26.36], [9.22, 2.824, 26.361], [4.936, 6.27, 22.836], [9.224, 6.321, 26.367], [10.247, 2.787, 22.786], [-0.151, 6.469, 22.777], [0.866, 2.662, 20.759], [9.03, 4.795, 22.327], [6.461, 4.573, 24.606], [3.931, 6.245, 14.251], [3.006, 6.706, 19.219], [5.106, 9.935, 22.742], [3.932, 1.071, 24.411], [6.783, 6.321, 26.424], [3.973, 9.822, 26.369], [2.461, 2.786, 22.3], [4.399, 8.138, 18.757], [7.928, 1.072, 25.993], [0.048, 9.64, 22.608], [3.973, 6.319, 26.365], [7.932, 8.07, 25.996], [1.216, 8.071, 24.606], [2.679, 4.569, 25.996], [6.78, 2.823, 26.423], [6.463, 8.07, 24.607], [5.343, 2.822, 24.895], [6.782, 9.82, 26.422], [8.713, 1.336, 22.251], [7.975, 6.992, 18.44], [5.344, 9.82, 24.896], [2.551, 1.871, 19.376], [5.948, 9.675, 18.953], [0.093, 2.822, 24.892], [-0.029, 4.587, 21.0], [7.93, 4.572, 25.995], [1.207, 1.071, 24.605], [1.193, 6.191, 20.478], [0.095, 6.322, 24.896], [4.756, 4.437, 20.711], [6.29, 3.125, 20.935], [3.938, 8.077, 24.414], [3.97, 2.821, 26.364], [9.654, 8.582, 18.17], [6.208, 0.366, 17.585], [4.544, 8.564, 16.8], [8.026, 4.652, 17.312], [3.452, 9.947, 14.778], [3.613, 0.824, 19.193], [-0.106, 4.182, 16.603], [0.479, 5.646, 18.581], [1.408, 9.659, 21.864], [5.969, 8.533, 14.17], [8.876, 7.888, 19.292], [6.254, 4.727, 14.843], [7.126, 7.624, 14.581], [4.82, 9.457, 15.342], [3.693, 8.409, 12.532], [5.857, 3.725, 18.693], [8.043, 8.727, 20.288], [1.584, 8.47, 20.95], [0.24, 3.127, 18.822], [0.742, 4.268, 17.967], [9.087, 4.994, 16.224], [9.805, 1.396, 20.701], [7.57, 9.453, 17.055], [2.582, 9.604, 22.885], [2.211, 4.145, 17.621], [3.825, 3.497, 14.949], [9.459, 6.46, 16.264], [3.869, 6.845, 12.587], [6.875, 5.09, 18.677], [4.566, 4.866, 15.231], [1.694, 0.562, 21.323], [5.611, 6.286, 18.881], [7.293, 1.452, 17.902], [8.674, 4.462, 14.866], [7.328, 6.521, 13.584], [8.441, 8.121, 16.687], [3.201, 9.863, 18.984], [5.743, 0.374, 15.866], [4.613, 1.262, 18.114], [6.93, 7.132, 16.058], [4.414, 5.267, 16.927], [8.441, 8.441, 14.856]]}, "run_times": ["melt and quench of 2 cells with the learned potential PET-MAD, 64 runs (186 atoms): 2,482 to 6,458 s each on 4 vCPUs (AMD EPYC, Intel Xeon).", "r²SCAN relaxation, 127 runs (186 atoms): 178 to 1,046 s each on 16 vCPUs (AMD EPYC, Intel Xeon).", "HSE06 single point, 4 runs (186 atoms): 775 to 1,343 s each on 16 vCPUs (AMD EPYC, Intel Xeon)."]}